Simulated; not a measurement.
{"material": "amorphous SiO₂/largely crystalline HfO₂ with an oxide layer of 50% Ca and 50% Pr", "family": "dipole layers between amorphous silica and largely crystalline hafnia", "design": {"dopant": "Pr", "codopant": "Ca", "share": 50}, "added_cations_1e14_per_cm2": {"Ca": 3.63, "Pr": 3.63}, "method": "Learned potentials made this structure. NEP89 quenched the two films, and PET-MAD relaxed them, and then, with every mass set to 25 u, melted the middle of the stack at 5000 K, held it at 3200 K for 4.5 ps, cooled it to 1400 K in 9 ps and then to 100 K, and relaxed it. r²SCAN in our DFT code at 500 eV (PAW, Γ point, dipole correction) then relaxed it for up to 12 steps, towards 0.12 eV/Å. Atoms tagged 0 stayed where the potentials put them, and those tagged 2 moved as one body. The undoped stacks' and crystalline oxides' values were calculated beforehand in our DFT code, with the same PAW files. A threshold shift is the vacuum step of a blank, which is the same stack with a layer of HfO₂, less this stack's. The learned potential is poor for open 4f shells, so it melted La in place of Pr, and only the DFT relaxation tells the two apart. There Pr is trivalent, with its 4f electrons held in the core, so their levels are left out of the gap.", "check_against_measurements": "This method missed its check: for six elements, differences between mean shifts were 0.32 V off, where 0.25 was allowed and predicting no change gives 0.44. That supports a large change's direction, and not its size. The other quantities are unchecked. No measured shift was compared for Ca. No measured shift was compared for Pr.", "limits": "There is no silicon channel, gate metal or fixed charge, and the layer was put at the interface by hand. The potentials have no explicit long-range electrostatics. PET-MAD's energies favour large dipoles more than r²SCAN's do, so it probably exaggerates differences between layers. The slab's free faces can set its gap. The melt's height is fixed by an assumed volume for each oxide, which the added thickness mostly repeats.", "note": "This is one small glass. Its step scatters from glass to glass by 0.6 to 1.2 V, depending on the layer, so only the mean of many is a prediction. A state's shares are as our DFT code divides it among the atoms, and another division would give other shares.", "caution": "Some of these results are doubtful; see the notes after them.", "zero_of_the_shifts": "The blank only adds HfO₂ to HfO₂, which should shift nothing, yet its vacuum step lies 0.26 ± 0.05 V from that of the stack with no layer, for an unknown cause. So the zero of these shifts is unsure by about that much, and those from the blank were mostly more negative than the measured ones.", "threshold_shift_of_all_cells_V": {"mean": -0.807, "standard_error": 0.086, "cells": 125, "mean_from_the_stack_with_no_layer": -0.549}, "r2SCAN": {"vacuum_step_hafnia_less_silica_eV": -0.282, "slab_gap_eV": 3.567, "highest_filled_state_shares": {"O": 0.95, "Si": 0.0, "Hf": 0.05, "Ca": 0.0, "Pr": 0.0}, "lowest_empty_state_shares": {"O": 0.54, "Si": 0.06, "Hf": 0.06, "Ca": 0.25, "Pr": 0.09}, "threshold_shift_V": -0.809, "largest_force_left_eV_per_angstrom": 0.11, "dopants": {"Ca": {"effective_coordination_number": 4.8, "oxygen_bond_angstrom": 2.31, "share_of_its_oxygens_on_Si": 0.45, "share_of_its_oxygens_on_Hf": 0.65}, "Pr": {"effective_coordination_number": 5.49, "oxygen_bond_angstrom": 2.44, "share_of_its_oxygens_on_Si": 0.28, "share_of_its_oxygens_on_Hf": 0.78}}, "Si_O_Si_bridges": 42, "oxygens_on_one_Si": 12, "O_O_bonds": 0}, "structure_from_the_learned_potentials": {"cell_angstrom": [10.5, 10.5, 29.0], "elements": "O O O Si O O Si Si O O O O O O Si O O Si Si O O O Si O O Si Si Si Si O O O Si Si O O O O O O O O O Si O Si O O O O O O Si Si Si O Si O Si O Si O O Si O Si Si O O O O O O O Hf Hf O O O Hf O O O Hf O Hf Hf O O O O Hf O Hf O O Hf O Hf O Hf O O Hf O Hf O O O O O O Hf O O O O Hf Hf Hf O O O O O Hf O Hf O O O Hf Hf Hf O O Hf O Hf O O O O O O O O Ca O Pr O Pr O Ca O O O Ca Ca Pr Pr O", "tags": "010101000100110001111001111100000010100001110011001100111000000011110011212111122111122221111111211112222122122221112211222111121211211221221121111111111111111111", "positions_angstrom": [[1.491, 1.993, 8.804], [2.117, 4.226, 10.13], [9.067, 2.102, 5.298], [7.373, 10.072, 11.463], [9.126, 8.83, 7.456], [4.171, 8.195, 13.087], [10.117, 4.784, 8.18], [3.852, 3.66, 6.467], [1.049, 8.034, 7.522], [6.318, 8.996, 11.993], [8.272, 7.332, 5.455], [5.706, 0.946, 8.025], [7.556, 2.305, 9.563], [0.379, 10.149, 8.974], [5.2, 6.271, 7.081], [8.322, 10.027, 5.26], [3.523, 3.583, 8.027], [0.717, 0.977, 9.778], [2.379, 5.625, 10.924], [3.204, 2.287, 12.796], [8.95, 9.601, 11.624], [2.605, 4.09, 5.554], [10.39, 8.672, 8.458], [3.668, 2.082, 10.23], [0.491, 8.167, 12.33], [8.84, 3.033, 10.318], [6.289, 1.518, 16.099], [0.924, 6.844, 13.196], [1.323, 4.971, 5.929], [8.034, 4.657, 5.652], [4.728, 7.453, 6.076], [4.507, 6.543, 8.529], [7.152, 0.854, 8.776], [3.943, 8.838, 6.371], [2.426, 6.917, 9.911], [4.949, 4.838, 6.377], [9.66, 4.356, 9.698], [9.481, 3.463, 7.476], [6.614, 1.457, 5.579], [8.233, 0.871, 7.557], [0.058, 4.29, 5.19], [7.16, 10.178, 9.843], [4.174, 0.091, 11.926], [3.649, 7.751, 9.165], [1.112, 4.947, 7.557], [1.286, 8.006, 5.91], [1.614, 0.733, 11.155], [3.639, 5.427, 11.91], [4.82, 10.1, 5.945], [6.773, 6.34, 7.342], [8.574, 6.993, 11.763], [10.066, 7.892, 9.814], [9.26, 3.594, 5.858], [5.319, 1.043, 6.435], [2.716, 2.995, 9.264], [2.276, 6.607, 14.046], [3.128, 1.275, 11.554], [9.29, 6.03, 7.54], [9.034, 8.709, 5.831], [0.013, 8.662, 5.182], [8.076, 6.075, 6.459], [2.578, 8.879, 5.521], [1.52, 6.485, 5.432], [8.101, 0.973, 5.934], [7.241, 0.936, 12.296], [4.708, 9.042, 11.852], [9.621, 8.078, 11.386], [1.086, 5.681, 11.974], [3.565, 8.89, 7.95], [4.25, 2.17, 6.038], [4.355, 8.521, 10.374], [1.687, 9.514, 15.392], [6.929, 5.411, 23.112], [2.839, 2.445, 17.657], [4.217, 5.648, 23.212], [4.559, 9.164, 19.379], [5.279, 0.794, 15.071], [3.356, 9.377, 21.069], [7.738, 7.135, 17.234], [4.334, 1.746, 23.251], [8.241, 0.297, 23.254], [5.54, 9.387, 17.396], [0.709, 10.375, 19.822], [9.757, 9.139, 19.655], [7.659, 0.742, 16.588], [6.998, 7.339, 22.426], [1.435, 3.604, 21.643], [5.295, 7.361, 23.645], [0.015, 3.528, 23.231], [8.6, 3.112, 18.208], [1.159, 3.814, 15.618], [7.452, 9.132, 17.1], [0.084, 7.359, 19.887], [4.372, 2.418, 19.13], [8.256, 1.378, 20.791], [8.904, 8.863, 15.586], [9.591, 9.119, 23.047], [6.007, 5.03, 13.559], [7.463, 1.659, 18.889], [8.147, 9.983, 18.744], [1.494, 7.415, 18.366], [8.057, 8.097, 23.818], [8.344, 6.221, 21.281], [9.207, 5.148, 22.806], [5.724, 1.995, 21.818], [2.762, 4.231, 16.701], [2.748, 2.155, 22.17], [4.927, 5.435, 21.397], [3.42, 3.813, 20.188], [2.363, 5.061, 22.649], [3.012, 0.037, 23.411], [8.516, 9.052, 21.337], [6.419, 3.917, 21.664], [2.448, 6.685, 20.122], [0.127, 5.165, 21.329], [2.957, 1.113, 19.803], [10.29, 6.808, 23.292], [4.206, 8.975, 22.881], [4.028, 5.653, 19.428], [9.423, 6.833, 16.064], [4.664, 3.696, 23.726], [5.525, 0.056, 23.372], [8.052, 3.335, 22.71], [3.834, 4.467, 15.012], [5.037, 7.061, 15.428], [1.248, 1.765, 18.903], [4.654, 4.364, 17.903], [9.418, 1.84, 22.588], [10.456, 8.744, 17.679], [0.239, 0.391, 23.199], [5.159, 7.286, 19.25], [0.007, 10.173, 15.989], [6.861, 0.155, 21.746], [4.345, 6.217, 13.735], [0.159, 1.172, 17.339], [2.91, 7.389, 23.107], [1.72, 0.259, 21.678], [6.801, 2.871, 15.311], [1.327, 6.866, 21.9], [5.832, 8.81, 21.478], [2.966, 8.828, 18.123], [0.401, 1.866, 21.147], [0.869, 8.835, 22.014], [6.393, 3.318, 19.752], [5.749, 0.47, 19.768], [2.762, 5.99, 17.664], [10.196, 6.456, 14.164], [9.613, 5.152, 19.328], [8.555, 3.362, 11.875], [6.224, 5.253, 16.307], [8.423, 5.184, 15.512], [9.5, 2.98, 16.085], [5.735, 1.929, 17.573], [2.04, 4.021, 13.589], [0.117, 6.081, 17.415], [10.019, 1.141, 14.699], [9.914, 1.744, 10.374], [8.258, 5.364, 13.047], [9.501, 1.157, 12.626], [5.679, 2.593, 13.255], [3.878, 9.16, 15.687], [0.87, 3.616, 19.398]]}, "structure_after_r2SCAN": {"cell_angstrom": [10.5, 10.5, 29.0], "elements": "O O O Si O O Si Si O O O O O O Si O O Si Si O O O Si O O Si Si Si Si O O O Si Si O O O O O O O O O Si O Si O O O O O O Si Si Si O Si O Si O Si O O Si O Si Si O O O O O O O Hf Hf O O O Hf O O O Hf O Hf Hf O O O O Hf O Hf O O Hf O Hf O Hf O O Hf O Hf O O O O O O Hf O O O O Hf Hf Hf O O O O O Hf O Hf O O O Hf Hf Hf O O Hf O Hf O O O O O O O O Ca O Pr O Pr O Ca O O O Ca Ca Pr Pr O", "tags": "010101000100110001111001111100000010100001110011001100111000000011110011212111122111122221111111211112222122122221112211222111121211211221221121111111111111111111", "positions_angstrom": [[1.491, 1.993, 8.804], [2.107, 4.194, 10.107], [9.067, 2.102, 5.298], [7.343, 10.019, 11.43], [9.126, 8.83, 7.456], [4.165, 8.126, 13.082], [10.117, 4.784, 8.18], [3.852, 3.66, 6.467], [1.049, 8.034, 7.522], [6.3, 8.931, 11.953], [8.272, 7.332, 5.455], [5.706, 0.946, 8.025], [7.546, 2.309, 9.548], [0.389, 10.149, 8.914], [5.2, 6.271, 7.081], [8.322, 10.027, 5.26], [3.523, 3.583, 8.027], [0.718, 0.956, 9.742], [2.381, 5.617, 10.852], [3.152, 2.229, 12.746], [8.914, 9.542, 11.61], [2.605, 4.09, 5.554], [10.39, 8.672, 8.458], [3.672, 2.032, 10.203], [0.471, 8.117, 12.339], [8.855, 3.009, 10.288], [6.273, 1.257, 15.955], [0.935, 6.774, 13.154], [1.323, 4.971, 5.929], [8.034, 4.657, 5.652], [4.728, 7.453, 6.076], [4.507, 6.543, 8.529], [7.152, 0.854, 8.776], [3.943, 8.838, 6.371], [2.379, 6.899, 9.829], [4.949, 4.838, 6.377], [9.664, 4.347, 9.691], [9.481, 3.463, 7.476], [6.614, 1.457, 5.579], [8.233, 0.871, 7.557], [0.058, 4.29, 5.19], [7.162, 10.15, 9.807], [4.165, 0.045, 11.908], [3.625, 7.739, 9.151], [1.112, 4.947, 7.557], [1.286, 8.006, 5.91], [1.609, 0.665, 11.101], [3.683, 5.446, 11.772], [4.82, 10.1, 5.945], [6.773, 6.34, 7.342], [8.572, 6.917, 11.727], [10.076, 7.895, 9.814], [9.26, 3.594, 5.858], [5.319, 1.043, 6.435], [2.725, 2.971, 9.259], [2.297, 6.49, 13.979], [3.109, 1.212, 11.515], [9.29, 6.03, 7.54], [9.034, 8.709, 5.831], [0.013, 8.662, 5.182], [8.076, 6.075, 6.459], [2.578, 8.879, 5.521], [1.52, 6.485, 5.432], [8.101, 0.973, 5.934], [7.188, 0.896, 12.23], [4.688, 8.988, 11.854], [9.608, 8.026, 11.388], [1.096, 5.663, 11.893], [3.565, 8.89, 7.95], [4.25, 2.17, 6.038], [4.306, 8.486, 10.38], [1.606, 9.309, 15.181], [6.923, 5.027, 22.918], [2.856, 2.068, 17.479], [4.211, 5.264, 23.018], [4.543, 8.812, 19.196], [5.215, 0.598, 14.925], [3.343, 8.997, 20.875], [7.702, 6.849, 17.106], [4.328, 1.361, 23.058], [8.235, -0.088, 23.06], [5.477, 9.156, 17.245], [0.688, 9.976, 19.613], [9.725, 8.759, 19.442], [7.631, 0.443, 16.386], [6.993, 6.954, 22.232], [1.429, 3.22, 21.449], [5.29, 6.977, 23.451], [0.009, 3.144, 23.037], [8.602, 2.783, 18.088], [1.172, 3.521, 15.478], [7.368, 8.834, 16.889], [0.069, 6.996, 19.699], [4.37, 2.023, 18.984], [8.266, 0.994, 20.603], [8.831, 8.574, 15.407], [9.586, 8.735, 22.853], [6.014, 4.87, 13.489], [7.466, 1.309, 18.724], [8.131, 9.626, 18.516], [1.493, 7.035, 18.198], [8.052, 7.712, 23.625], [8.338, 5.837, 21.087], [9.201, 4.764, 22.612], [5.718, 1.611, 21.625], [2.805, 3.862, 16.55], [2.742, 1.771, 21.976], [4.921, 5.051, 21.203], [3.434, 3.44, 19.994], [2.357, 4.677, 22.455], [3.006, -0.347, 23.217], [8.51, 8.668, 21.143], [6.413, 3.533, 21.47], [2.451, 6.322, 19.938], [0.121, 4.779, 21.138], [2.958, 0.712, 19.611], [10.284, 6.424, 23.098], [4.201, 8.591, 22.687], [4.035, 5.29, 19.255], [9.427, 6.586, 15.997], [4.658, 3.312, 23.532], [5.519, -0.328, 23.178], [8.046, 2.951, 22.516], [3.826, 4.276, 14.832], [5.067, 6.897, 15.324], [1.247, 1.39, 18.725], [4.695, 4.044, 17.707], [9.412, 1.456, 22.394], [10.426, 8.328, 17.433], [0.233, 0.006, 23.005], [5.15, 6.934, 19.036], [-0.078, 9.9, 15.802], [6.855, -0.229, 21.552], [4.36, 6.065, 13.658], [0.113, 0.846, 17.184], [2.904, 7.004, 22.913], [1.715, -0.125, 21.484], [6.779, 2.649, 15.232], [1.321, 6.482, 21.706], [5.826, 8.425, 21.284], [2.946, 8.46, 17.906], [0.4, 1.486, 20.937], [0.863, 8.451, 21.821], [6.387, 2.939, 19.574], [5.758, 0.094, 19.606], [2.735, 5.595, 17.51], [10.232, 6.281, 14.095], [9.604, 4.777, 19.169], [8.623, 3.296, 11.854], [6.228, 5.038, 16.171], [8.455, 4.914, 15.392], [9.508, 2.74, 15.993], [5.724, 1.592, 17.436], [1.941, 3.963, 13.488], [0.103, 5.7, 17.273], [9.93, 0.929, 14.582], [9.903, 1.706, 10.308], [8.261, 5.257, 13.008], [9.456, 1.117, 12.55], [5.568, 2.468, 13.238], [3.827, 8.966, 15.559], [0.887, 3.243, 19.192]]}, "notes_on_the_results": {"known_limit": "Where our DFT code holds a lanthanide's 4f shell in the core, it uses pslibrary's PAW files with an added f projector. That projector was set by agreement with VASP, so a repeat in VASP isn't wholly independent. "}, "run_times": ["melt and quench of 2 cells with the learned potential PET-MAD, 64 runs (162 atoms): 2,072 to 5,404 s each on 4 vCPUs (AMD EPYC, Intel Xeon).", "r²SCAN relaxation in our DFT code, 126 runs (162 atoms): 146 to 1,388 s each on 16 vCPUs (AMD EPYC, Intel Xeon).", "HSE06 single point in our DFT code, 4 runs (162 atoms): 453 to 1,267 s each on 16 vCPUs (AMD EPYC, Intel Xeon)."]}